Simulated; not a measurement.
{"material": "Fm-3m YH₂(111) on I4/mmm Hf₃Te₂(001)", "family": "joints between two conductors", "design": {"substrate": "Hf3Te2", "film": "YH2", "fit": 1}, "method": "One abrupt interface between two stoichiometric slabs in vacuum, at 0 K, with the film strained to the substrate. Indices are on the axes of each space group's standard setting. Each crystal was relaxed beforehand in r²SCAN+rVV10 in VASP. The learned potential PET-MAD ranked its faces and endings, and with D3 chose the arrangement, and but for magnetic metals and some other magnets set the film's thinning and inner displacements and each slab's far face, which DFT holds as they are. r²SCAN+rVV10 in our DFT code (PAW, 480 eV, dipole correction) relaxed up to 6 Å on each side of the interface, and the same atoms of each slab alone, for up to three pairs of endings. The values are those of the pair with the highest work of separation less the cost of its two cuts, which is the potential's less what the bare slabs gain in DFT.", "check_against_measurements": {"summary": "The works were compared with published values for 30 pairs. The 6 pairs of solid elements, whose values rest on estimated surface energies, were 0.27 J/m² off (root mean square), but the 24 of a metal on a carbide, nitride or boride, mostly measured as liquid drops and then raised by 28% (the median by which the solid metals' calculated surface energies exceed their liquids' measured surface tensions), were 1.3 J/m² too high on average, and their differences hardly beat predicting none (1.15 against 1.26 J/m²). The work functions of 41 faces, nearly all of elements, were 0.31 eV off, and 0.11 eV too low on average. Works between other compounds, and the distance, are unchecked. About a fifth of the library was added after this comparison: most of its magnets, ordered alloys and semimetals, every crystal of over 24 atoms, and those with Pr, Nd or a noble gas.", "properties": {"work of separation": {"bar": "missed, with an error in a change of 1.18 J/m², against a bar of 0.45 and 1.44 for predicting no change", "least_change_taken_as_resolved": "1.45 J/m²"}, "contact potential": {"bar": "missed, with an error in a change of 0.41 eV, against a bar of 0.30 and 0.82 for predicting no change", "least_change_taken_as_resolved": "0.45 eV"}}}, "warnings": ["Nothing tests whether the two crystals would react, or whether this interface could be grown. Other faces, endings or oxygen contents can give very different values."], "caution": "Some of these results are doubtful; see the notes after them.", "substrate": {"formula": "Hf3Te2", "space_group": "I4/mmm", "lattice_lengths_A": [3.68, 3.68, 18.276], "face": "(001)", "cells_in_the_ending": 1, "outer_planes_before_relaxing": "Te, Hf at 1.3 Å", "bare_work_function_eV": 4.13}, "film": {"formula": "YH2", "space_group": "Fm-3m", "lattice_lengths_A": [5.192, 5.192, 5.192], "face": "(111)", "cells_in_the_ending": 1, "outer_planes_before_relaxing": "H, Y at 0.7 Å, H at 1.5 Å, H at 3.0 Å", "note": "The lattice lengths are the unstrained crystal's, and the bare levels the strained film's.", "bare_work_function_eV": 2.97}, "fit": "6 cells of YH₂(111) on 5 of Hf₃Te₂(001), with [10-1] along [010], in 67.7 Å² and 122 atoms; the film is strained by +0.2% and −3.5% in the plane and +0.7% along its normal", "values": {"work_of_separation_J_per_m2": 0.64, "shortest_distance_across_A": 2.76, "contact_potential_eV": -1.17}, "standard_errors": {}, "definitions": {"work_of_separation_J_per_m2": "The energy to part the interface into two relaxed slabs, with the film still strained.", "shortest_distance_across_A": "The shortest distance between an atom of the substrate and one of the film.", "contact_potential_eV": "The film's work function less the substrate's, on the bare faces that join."}, "search": ["the learned potential PET-MAD, with D3's dispersion, relaxed 32 placings, and has a work of separation of 1.03 J/m² for this one", "Hf₃Te₂ ends, before relaxing and in one cell of its face, in Te, Hf at 1.3 Å", "YH₂ ends, before relaxing and in one cell of its face, in H, Y at 0.7 Å, H at 1.5 Å, H at 3.0 Å"], "other_endings": [], "bonding": "shortest distance across 2.76 Å (H–Te, the film's atom first); contacts within 1.17 times their covalent radii and 0.7 Å of both atoms' shortest: Y–Te 14.8 per nm² at 3.08–3.49 Å", "structure": {"cell_A": [[3.68, 0.0, 0.0], [0.0, 18.4, 0.0], [0.0, 0.0, 40.96]], "symbols": "Te Hf Hf Hf Te Te Hf Hf Hf Te Te Hf Hf Hf Te Te Hf Hf Hf Te Te Hf Hf Hf Te Te Hf Hf Hf Te Te Hf Hf Hf Te Te Hf Hf Hf Te Te Hf Hf Hf Te Te Hf Hf Hf Te H Y H H Y H H Y H H Y H H Y H H Y H H Y H H Y H H Y H H Y H H Y H H Y H H Y H H Y H H Y H H Y H H Y H H Y H H Y H H Y H H Y H H Y H H Y H H Y H", "substrate_atoms": 50, "positions_from_the_learned_potential_A": [[1.84, 1.84, 6.54], [0.0, 18.4, 7.86], [1.84, 1.84, 9.55], [0.0, 0.0, 11.25], [1.84, 1.84, 12.56], [0.0, 0.0, 15.64], [1.84, 1.84, 16.96], [3.68, 0.01, 18.65], [1.84, 1.84, 20.26], [0.0, 3.7, 21.55], [1.84, 5.52, 6.54], [0.0, 3.68, 7.86], [1.84, 5.52, 9.55], [0.0, 3.68, 11.25], [1.84, 5.52, 12.56], [0.0, 3.68, 15.64], [1.84, 5.52, 16.96], [0.0, 3.66, 18.62], [1.84, 5.54, 20.23], [0.0, 7.25, 21.75], [1.84, 9.2, 6.54], [0.0, 7.36, 7.86], [1.84, 9.2, 9.55], [0.0, 7.36, 11.25], [1.84, 9.2, 12.56], [0.0, 7.36, 15.64], [1.84, 9.2, 16.96], [0.0, 7.42, 18.69], [1.84, 9.19, 20.41], [0.0, 11.09, 21.8], [1.84, 12.88, 6.54], [0.0, 11.04, 7.86], [1.84, 12.88, 9.55], [0.0, 11.04, 11.25], [1.84, 12.88, 12.56], [0.0, 11.04, 15.64], [1.84, 12.88, 16.96], [0.0, 10.98, 18.71], [1.84, 12.86, 20.25], [0.0, 14.73, 21.56], [1.84, 16.56, 6.54], [0.0, 14.72, 7.86], [1.84, 16.56, 9.55], [0.0, 14.72, 11.25], [1.84, 16.56, 12.56], [0.0, 14.72, 15.64], [1.84, 16.56, 16.96], [3.68, 14.73, 18.63], [1.84, 16.58, 20.27], [0.0, 0.02, 21.67], [0.02, 6.82, 34.42], [0.02, 8.88, 33.47], [1.85, 7.88, 32.76], [0.01, 8.89, 31.28], [1.85, 7.89, 30.48], [0.01, 6.9, 29.72], [1.84, 7.9, 28.22], [0.0, 6.91, 27.46], [3.68, 8.98, 26.64], [3.68, 6.95, 25.19], [3.68, 9.01, 24.38], [1.84, 8.02, 24.01], [1.86, 3.75, 34.42], [1.86, 5.81, 33.47], [0.01, 4.81, 32.76], [1.85, 5.83, 31.28], [0.01, 4.83, 30.48], [1.85, 3.83, 29.72], [0.0, 4.85, 28.22], [1.84, 3.85, 27.47], [1.84, 5.92, 26.61], [1.84, 3.87, 25.2], [1.84, 5.95, 24.35], [3.68, 4.94, 24.11], [0.02, 0.68, 34.42], [0.02, 2.74, 33.47], [1.85, 1.75, 32.76], [0.01, 2.76, 31.28], [1.85, 1.76, 30.48], [0.01, 0.76, 29.72], [1.84, 1.78, 28.23], [0.0, 0.78, 27.46], [0.0, 2.87, 26.67], [3.68, 0.77, 25.19], [0.0, 2.83, 24.46], [1.84, 1.86, 23.78], [1.86, 16.02, 34.42], [1.86, 18.08, 33.47], [0.01, 17.08, 32.76], [1.85, 18.09, 31.28], [0.01, 17.09, 30.48], [1.85, 16.1, 29.72], [0.0, 17.13, 28.24], [1.84, 16.12, 27.51], [1.84, 18.17, 26.64], [1.84, 16.12, 25.28], [1.84, 18.17, 24.35], [3.68, 17.12, 24.13], [0.02, 12.95, 34.42], [0.02, 15.01, 33.47], [1.85, 14.01, 32.76], [0.01, 15.03, 31.28], [1.85, 14.03, 30.48], [0.01, 13.03, 29.72], [1.84, 14.03, 28.24], [0.0, 13.03, 27.5], [0.0, 15.11, 26.77], [3.68, 13.04, 25.23], [0.0, 15.08, 24.57], [1.84, 14.1, 23.95], [1.86, 9.88, 34.42], [1.86, 11.94, 33.47], [0.01, 10.95, 32.76], [1.85, 11.96, 31.28], [0.01, 10.96, 30.48], [1.85, 9.96, 29.72], [0.0, 10.96, 28.22], [1.84, 9.95, 27.49], [1.84, 12.02, 26.65], [1.84, 9.95, 25.22], [1.84, 12.02, 24.42], [3.68, 11.06, 24.85]], "relaxed_positions_A": [[1.84, 1.84, 6.54], [0.0, 18.4, 7.86], [1.84, 1.84, 9.55], [0.0, 0.0, 11.25], [1.84, 1.84, 12.56], [0.0, 0.0, 15.64], [1.84, 1.84, 16.96], [3.68, -0.0, 18.64], [1.84, 1.85, 20.26], [0.0, 3.69, 21.56], [1.84, 5.52, 6.54], [0.0, 3.68, 7.86], [1.84, 5.52, 9.55], [0.0, 3.68, 11.25], [1.84, 5.52, 12.56], [0.0, 3.68, 15.64], [1.84, 5.52, 16.96], [-0.0, 3.66, 18.61], [1.84, 5.53, 20.27], [0.0, 7.24, 21.77], [1.84, 9.2, 6.54], [0.0, 7.36, 7.86], [1.84, 9.2, 9.55], [0.0, 7.36, 11.25], [1.84, 9.2, 12.56], [0.0, 7.36, 15.64], [1.84, 9.2, 16.96], [0.0, 7.43, 18.69], [1.84, 9.19, 20.5], [-0.0, 11.1, 21.85], [1.84, 12.88, 6.54], [0.0, 11.04, 7.86], [1.84, 12.88, 9.55], [0.0, 11.04, 11.25], [1.84, 12.88, 12.56], [0.0, 11.04, 15.64], [1.84, 12.88, 16.96], [-0.0, 10.97, 18.72], [1.84, 12.86, 20.29], [-0.0, 14.73, 21.59], [1.84, 16.56, 6.54], [0.0, 14.72, 7.86], [1.84, 16.56, 9.55], [0.0, 14.72, 11.25], [1.84, 16.56, 12.56], [0.0, 14.72, 15.64], [1.84, 16.56, 16.96], [3.68, 14.75, 18.62], [1.84, 16.57, 20.31], [0.0, 0.02, 21.65], [0.01, 6.8, 34.45], [0.01, 8.86, 33.49], [1.85, 7.87, 32.79], [0.0, 8.88, 31.3], [1.84, 7.88, 30.51], [0.0, 6.88, 29.74], [1.84, 7.88, 28.26], [0.0, 6.9, 27.5], [3.68, 8.98, 26.67], [3.68, 6.97, 25.25], [3.68, 9.0, 24.42], [1.84, 8.03, 24.0], [1.85, 3.73, 34.45], [1.85, 5.8, 33.49], [0.01, 4.8, 32.79], [1.84, 5.81, 31.3], [-0.0, 4.81, 30.51], [1.84, 3.81, 29.74], [0.0, 4.84, 28.27], [1.84, 3.85, 27.51], [1.84, 5.91, 26.67], [1.84, 3.88, 25.24], [1.84, 5.97, 24.44], [3.68, 4.95, 24.08], [0.01, 0.67, 34.45], [0.01, 2.73, 33.49], [1.85, 1.73, 32.79], [0.0, 2.74, 31.3], [1.84, 1.74, 30.51], [0.0, 0.75, 29.74], [1.84, 1.76, 28.27], [0.0, 0.77, 27.48], [0.0, 2.85, 26.74], [3.68, 0.77, 25.23], [0.0, 2.85, 24.55], [1.84, 1.87, 23.82], [1.85, 16.0, 34.45], [1.85, 18.06, 33.49], [0.01, 17.07, 32.79], [1.84, 18.08, 31.3], [-0.0, 17.08, 30.51], [1.84, 16.08, 29.74], [0.0, 17.11, 28.28], [1.84, 16.1, 27.55], [1.84, 18.16, 26.68], [1.84, 16.14, 25.3], [1.84, 18.18, 24.42], [3.68, 17.12, 24.08], [0.01, 12.93, 34.45], [0.01, 15.0, 33.49], [1.85, 14.0, 32.79], [0.0, 15.01, 31.3], [1.84, 14.01, 30.51], [0.0, 13.01, 29.74], [1.84, 14.01, 28.28], [0.0, 13.04, 27.53], [0.0, 15.11, 26.81], [3.68, 13.04, 25.23], [0.0, 15.1, 24.64], [1.84, 14.11, 23.97], [1.85, 9.87, 34.45], [1.85, 11.93, 33.49], [0.01, 10.93, 32.79], [1.84, 11.94, 31.3], [-0.0, 10.94, 30.51], [1.84, 9.95, 29.74], [0.0, 10.95, 28.24], [1.84, 9.94, 27.54], [1.84, 12.0, 26.67], [1.84, 9.94, 25.2], [1.84, 12.02, 24.43], [3.68, 11.04, 24.96]], "largest_force_eV_per_A": 0.045}, "notes_on_the_results": {"warnings": ["The joined cell has rearranged, moving an atom of H in YH₂ by 1.3 Å, and another search could end elsewhere."]}, "run_times": ["structure search with the learned potential PET-MAD and D3 (122 atoms): 160 s on 16 vCPUs (AMD EPYC).", "r²SCAN+rVV10 relaxation of a slab in our DFT code, 3 runs (50 to 122 atoms): 51 to 378 s each on 16 vCPUs (AMD EPYC, Intel Xeon).", "r²SCAN+rVV10 single point of a slab in our DFT code, 3 runs (50 to 122 atoms): 52 to 274 s each on 16 vCPUs (AMD EPYC, Intel Xeon)."]}